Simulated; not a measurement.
{"formula": "RbZnScTe3", "space_group": "Cmcm", "property": "electric field gradients and quadrupole couplings", "method": {"name": "r²SCAN+rVV10", "program": "dft", "known_error": "In our tests on 74 crystals, 83 quadrupole couplings of various elements lay typically 10% from the measured ones, and within 25% four times in five, though small ones can be far off."}, "notes": ["The gradients are for atoms at rest. Vzz is the tensor's principal value of largest size. A coupling is the size of eQVzz/h, for the isotope's tabulated quadrupole moment Q (Stone, IAEA, INDC(NDS)-0833, 2021). A site's number counts its element's sites in the structure's order.", "Spin–orbit coupling is left out, which can move the gradients at and beside Te. In our tests it moved some heavy elements' by next to nothing, and Bi's in Bi₂Se₃ by over half.", "The remaining notes are on the crystal's structure and ground state.", "The gap in r²SCAN+rVV10 is typically 20 to 30% too narrow, by our tests.", "With spin–orbit coupling a gap in r²SCAN+rVV10 is usually too narrow, so it needn't be nearer the real one than the gap without."], "caution": "Some of these results are doubtful; see the notes after them.", "structure": {"cell": {"a": 4.248, "b": 15.976, "c": 11.215}, "sites": [["Rb", "4c", 0, 0.25, 0.25], ["Zn", "4c", 0, 0.5383, 0.25], ["Sc", "4a", 0, 0, 0], ["Te", "4c", 0, 0.9361, 0.25], ["Te", "8f", 0, 0.3768, 0.5506]], "relaxed_in": "r²SCAN+rVV10", "starting_structure": "a calculated one, made by putting other elements into a structure from the Materials Project or the Crystallography Open Database and relaxing it with the learned potential PET-OMat"}, "values": {"sites": {"Rb": {"Vzz_1e21_V_per_m2": 1.2, "asymmetry": 0.24, "isotope": "87Rb", "quadrupole_coupling_size_MHz": 3.87, "highest_NQR_line_MHz": 1.95}, "Zn": {"Vzz_1e21_V_per_m2": -2.02, "asymmetry": 0.83, "isotope": "67Zn", "quadrupole_coupling_size_MHz": 5.95, "highest_NQR_line_MHz": 1.62}, "Sc": {"Vzz_1e21_V_per_m2": 1.96, "asymmetry": 0.26, "Vzz_axis": "at 82° to its shortest bond (to Te)", "isotope": "45Sc", "quadrupole_coupling_size_MHz": 10.4, "highest_NQR_line_MHz": 2.22}, "Te1": {"Vzz_1e21_V_per_m2": 10.2, "asymmetry": 0.25}, "Te2": {"Vzz_1e21_V_per_m2": 17.9, "asymmetry": 0.21}}}, "ground_state": {"method": "r²SCAN+rVV10", "program": "dft", "energy_above_hull_meV_per_atom": 0, "magnetic_order": "none"}, "notes_on_the_results": {"notes": ["Where the asymmetry is near 1, Vzz's sign and axis say little."]}, "run_times": {"this_property": ["r²SCAN+rVV10 single point with electric field gradients (12 atoms, 120 k-points): 70 s on 4 vCPUs (Intel Xeon)."]}}